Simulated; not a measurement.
{"formula": "Li7TaO6", "space_group": "R3", "property": "phonon spectrum", "method": {"name": "harmonic phonons by finite displacements in r²SCAN", "program": "The DFT code for the forces and phonopy 4.13 for the dynamical matrices, with our own scripts for the force constants, their interpolation and the sums", "known_error": "In our tests of r²SCAN on insulators without moments, the highest optical frequency at Γ, without any longitudinal shift, was typically 1.3% from the measured one (91 crystals) and the entropy at 298 K 1.2% (62), with nine in ten within about 6 and 4%, but one soft polar mode was 30% too low. Those tests had phonopy's usual interpolation, and not this one, which hasn't been tested against measurement. It's least sure for the softest sound waves, which it can make too stiff or too soft, and so for the displacements, above all in layers, chains or molecules."}, "notes": ["The force constants are from frozen waves at 4 distinct wavevectors, on a superlattice that is at least 11 Å across.", "The LO–TO splitting is from Born charges and ε∞ found by perturbation theory with r²SCAN.", "The optical frequencies at Γ are without the shift of the longitudinal modes.", "The sums over the modes are given whether or not the crystal survives to each temperature, and leave out anharmonicity and thermal expansion.", "An instability between the calculated wavevectors could be missed, as could a weak one to a uniform strain.", "The Debye temperature is that of a Debye spectrum with the same mean frequency, and can lie far from the usual one, which rests on the sound waves.", "Wavevectors q are in the reciprocal axes of the conventional cell.", "The values leave out spin–orbit coupling.", "The remaining notes are on the crystal's structure and ground state.", "In a wide-gap oxide of Ti, V, Nb, Ta, Mo or W, the gap in r²SCAN is typically 0 to 15% below the measured edge of absorption, by our tests."], "structure": {"cell": {"a": 5.516, "c": 14.574}, "sites": [["Li", "3a", 0, 0, 0], ["Li", "9b", 0.0059, 0.3893, 0.4619], ["Li", "9b", 0.0163, 0.7291, 0.564], ["Ta", "3a", 0, 0, 0.3475], ["O", "9b", 0.0487, 0.6766, 0.0949], ["O", "9b", 0.0555, 0.3539, 0.932]], "relaxed_in": "r²SCAN", "starting_structure": "a calculated one from the Materials Project"}, "values": {"has_imaginary_modes": false, "highest_frequency_cm-1": 810, "optical_frequencies_at_gamma_cm-1": [188, 188, 216, 216, 227, 265, 265, 288, 288, 295, 331, 337, 337, 356, 383, 388, 388, 433, 433, 434, 447, 455, 455, 484, 486, 486, 526, 537, 537, 550, 575, 575, 591, 604, 604, 622, 647, 647, 757], "highest_longitudinal_frequency_at_gamma_cm-1": 798, "frequencies_at_zone_boundary_cm-1": {"q = (1/2, 0, 1/2)": [82, 99, 139, 176, 200, 223, 235, 242, 263, 270, 281, 298, 314, 321, 327, 346, 360, 367, 372, 400, 404, 425, 428, 442, 454, 469, 480, 490, 499, 514, 528, 555, 559, 584, 589, 596, 613, 629, 652, 684, 714, 805], "q = (0, 1/2, 1)": [87, 114, 138, 186, 190, 210, 228, 245, 264, 272, 288, 306, 320, 327, 351, 360, 367, 378, 383, 394, 397, 417, 423, 440, 448, 467, 476, 485, 507, 514, 540, 547, 560, 584, 599, 605, 610, 620, 637, 686, 703, 810], "q = (0, 0, 3/2)": [106, 106, 146, 164, 164, 223, 250, 250, 258, 258, 310, 310, 311, 338, 352, 352, 370, 379, 379, 403, 421, 421, 439, 454, 454, 474, 483, 483, 498, 520, 520, 569, 576, 581, 581, 603, 603, 629, 644, 644, 710, 791]}, "dispersion_cm-1": {"(ζ, 0, 0)": {"ζ = 0": [0, 0, 0, 188, 202, 216, 227, 227, 265, 265, 288, 295, 305, 331, 337, 342, 356, 383, 388, 400, 433, 434, 447, 450, 455, 466, 485, 486, 493, 526, 537, 550, 567, 575, 591, 595, 604, 622, 634, 647, 757, 798], "ζ = 3/4*": [92, 100, 135, 171, 187, 216, 242, 248, 256, 277, 289, 302, 323, 336, 341, 351, 363, 379, 386, 397, 410, 423, 434, 438, 446, 474, 480, 486, 499, 525, 538, 560, 566, 576, 587, 599, 612, 622, 635, 663, 728, 795], "ζ = 3/2": [87, 114, 138, 186, 190, 210, 228, 245, 264, 272, 288, 306, 320, 327, 351, 360, 367, 378, 383, 394, 397, 417, 423, 440, 448, 467, 476, 485, 507, 514, 540, 547, 560, 584, 599, 605, 610, 620, 637, 686, 703, 810]}, "(ζ, ζ, 0)": {"ζ = 0": [0, 0, 0, 188, 202, 216, 227, 227, 265, 265, 288, 295, 305, 331, 337, 342, 356, 383, 388, 400, 433, 434, 447, 450, 455, 466, 485, 486, 493, 526, 537, 550, 567, 575, 591, 595, 604, 622, 634, 647, 757, 798], "ζ = 1/3*": [91, 122, 126, 174, 200, 215, 236, 246, 260, 274, 286, 305, 319, 322, 334, 352, 357, 370, 382, 400, 405, 426, 432, 444, 447, 464, 472, 485, 504, 510, 540, 542, 554, 583, 590, 603, 618, 632, 657, 675, 707, 806], "ζ = 1/2": [87, 114, 138, 186, 190, 210, 228, 245, 264, 272, 288, 306, 320, 327, 351, 360, 367, 378, 383, 394, 397, 417, 423, 440, 448, 467, 476, 485, 507, 514, 540, 547, 560, 584, 599, 605, 610, 620, 637, 686, 703, 810]}, "(0, 0, ζ)": {"ζ = 0": [0, 0, 0, 188, 188, 216, 216, 229, 265, 265, 288, 288, 319, 337, 337, 351, 383, 388, 388, 400, 433, 433, 446, 455, 455, 484, 486, 486, 505, 529, 537, 537, 575, 575, 587, 604, 604, 620, 647, 647, 731, 785], "ζ = 3/4*": [71, 72, 107, 174, 174, 221, 232, 242, 256, 261, 287, 307, 313, 343, 346, 360, 374, 388, 402, 402, 412, 433, 442, 444, 453, 466, 480, 493, 510, 524, 533, 547, 573, 583, 586, 597, 610, 624, 639, 650, 721, 789], "ζ = 3/2": [106, 106, 146, 164, 164, 223, 250, 250, 258, 258, 310, 310, 311, 338, 352, 352, 370, 379, 379, 403, 421, 421, 439, 454, 454, 474, 483, 483, 498, 520, 520, 569, 576, 581, 581, 603, 603, 629, 644, 644, 710, 791]}}, "density_of_states": {"bin_width_cm-1": 50, "percent_of_modes": [0, 3, 4, 4, 7, 8, 10, 10, 12, 10, 7, 9, 8, 3, 2, 1, 2]}, "mean_frequency_cm-1": 416, "mean_frequency_by_element_cm-1": {"Li": 442, "Ta": 172, "O": 426}, "debye_temperature_of_the_mean_frequency_K": 797, "widest_gap_cm-1": 28, "branch_groups": [{"branches": 3, "range_cm-1": [0, 146], "kinetic_energy_percent": {"Ta": 74, "O": 17}}, {"branches": 37, "range_cm-1": [164, 688], "kinetic_energy_percent": {"Li": 55, "O": 43}}, {"branches": 1, "range_cm-1": [703, 757], "kinetic_energy_percent": {"O": 70, "Li": 27}}, {"branches": 1, "range_cm-1": [785, 810], "kinetic_energy_percent": {"O": 72, "Li": 28}}], "zero_point_energy_meV_per_atom": 77.3, "vibrational_free_energy_meV_per_atom": {"50 K": 77, "100 K": 77, "200 K": 71, "298 K": 59, "600 K": -10, "1000 K": -157}, "vibrational_entropy_J_per_K_mol_atoms": {"50 K": 0.5, "100 K": 2.4, "200 K": 8.3, "298 K": 14.5, "600 K": 28.9, "1000 K": 41.0}, "isochoric_heat_capacity_J_per_K_mol_atoms": {"50 K": 1.2, "100 K": 4.8, "200 K": 12.9, "298 K": 17.8, "600 K": 22.7, "1000 K": 24.1}, "isochoric_specific_heat_at_298_K_J_per_g_K": 0.764, "mean_on_site_force_constant_N_per_m": {"Li": 89, "Ta": 531, "O": 197}, "rms_displacement_along_one_axis_at_298_K_Å": {"Li": 0.106, "Ta": 0.06, "O": 0.079}, "rms_displacement_along_one_axis_at_0_K_Å": {"Li": 0.08, "Ta": 0.028, "O": 0.055}, "rms_displacement_by_axis_at_298_K_Å": {"Li": {"c": 0.109, "perpendicular to c": 0.104}, "Ta": {"c": 0.057, "perpendicular to c": 0.061}, "O": {"c": 0.08, "perpendicular to c": 0.078}}}, "ground_state": {"method": "r²SCAN", "program": "dft", "energy_above_hull_meV_per_atom": 35, "magnetic_order": "none"}, "notes_on_the_results": {"notes": ["For the interpolation, each force constant, apart from the dipoles' part, which is summed by Ewald's method, is shared among its pair's periodic images, with weights that fall as the seventh power of their distance, and the shares are then adjusted to meet Born and Huang's conditions of rotational invariance and zero stress. That leaves the modes at the superlattice's own wavevectors as they were calculated.", "The zone's boundary is listed only where a wave doubles the cell. The softest mode there has 69% of its kinetic energy on Ta, 19% on O and 11% on Li.", "The dispersion's lines are in the reciprocal axes of the conventional cell, and run from Γ up to the wave that doubles the primitive cell. A point with * is interpolated, which is least sure for the lowest branches, and can make a real mode imaginary, or an imaginary one real. At ζ = 0 the longitudinal modes have their shift for that direction."]}, "run_times": {"this_property": ["r²SCAN single point, 130 runs: from 6 s (14 atoms, 4×4×4 k-mesh) to 18 s (28 atoms, 32 k-points) on 4 vCPUs (AMD EPYC), summing to 26 min.", "r²SCAN DFPT permittivity and Born charges with their ground state (14 atoms, 4×4×4 k-mesh, further k-points of its own for the field's response): 6 s on 16 vCPUs (Intel Xeon).", "phonopy, phonon spectrum and thermal properties from given force constants (14 atoms): 29 s on 4 vCPUs (Intel Xeon).", "phonopy, phonon spectrum and thermal properties from given force constants (14 atoms): 71 s on 1 vCPU (Intel Xeon).", "phonopy, phonon density of states from given force constants (14 atoms): 32 s on 1 vCPU (Intel Xeon).", "phonopy, phonon dispersion from given force constants (14 atoms): 1 s on 1 vCPU (Intel Xeon).", "Together these used 1.8 vCPU-hours."]}}